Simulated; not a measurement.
{"formula": "Ni2Cu3Al", "space_group": "Cmmm", "property": "orbital make-up of the electronic states", "method": {"name": "r²SCAN, with Löwdin's projections of the states", "program": "our DFT code", "known_error": "In our tests on 61 crystals, our DFT code and VASP agreed within 0.05 eV on a centre and 1 point on a share nine times in ten, but another choice of orbitals often changes a share by 10 to 60% of itself, and typically moves a centre by 0.1 eV, or by 0.3 for an early metal's d and 0.7 for a metal's p."}, "notes": ["Our DFT code projects the states on free atoms' orbitals, made orthogonal by Löwdin's method, and our own script averages over energy, so counts and shares are approximate.", "A shell's centre is the mean energy of the middle 80% of its filled states, over all its element's atoms, and its marks are the means around their 10% and 90% points. Its count includes its share of the bonds, so a formally empty shell has one too.", "Energies are from the Fermi level, and states are counted down to −12 eV, or −17 for Al 3p. A shell may have gaps between its marks, so its centre is a mean and needn't be a level. Weight in a distant band can pull a mark far out, and the centre too.", "Densities of states are of both spins, and are converged to about 5%, except beside narrow peaks and in dips. Those at the Fermi level are averaged over about 0.1 eV, so beside a steep edge they take in its tail.", "The rest of the states lies in shells that aren't named, such as most elements' outer s, or in no orbital, as between the atoms. Most metals' empty p shells aren't projected on, so their neighbours' counts and shares take in part of that weight."], "values": {"filled_shells": {"Ni 3d": {"electrons_per_atom": 9.0, "centre_eV": -1.73, "lower_mark_eV": -3.8, "upper_mark_eV": -0.7}, "Cu 3d": {"electrons_per_atom": 9.7, "centre_eV": -3.36, "lower_mark_eV": -4.7, "upper_mark_eV": -1.7}, "Al 3p": {"electrons_per_atom": 2.6, "centre_eV": -4.45, "lower_mark_eV": -7.6, "upper_mark_eV": -1.2}}, "states_at_the_fermi_level_per_eV_per_atom": 0.33, "mean_states_per_eV_per_atom_in_ranges_from_the_fermi_level": {"−1.5 to 0 eV": 1.31, "−0.3 to 0 eV": 0.37, "0 to 0.3 eV": 0.32, "0 to 1.5 eV": 0.34}, "shares_at_the_fermi_level_percent": {"Ni 3d": 47, "Al 3p": 15, "Cu 3d": 15, "the rest": 24}, "states_at_the_fermi_level_per_eV_per_atom_of_its_element": {"Ni 3d": 0.46, "Cu 3d": 0.095, "Al 3p": 0.3}}, "structure": {"cell": {"a": 3.676, "b": 10.554, "c": 3.505}, "sites": [["Ni", "4i", 0, 0.335, 0], ["Cu", "2a", 0, 0, 0], ["Cu", "4j", 0, 0.1694, 0.5], ["Al", "2c", 0.5, 0, 0.5]], "relaxed_in": "r²SCAN", "starting_structure": "a calculated one from the Alexandria database"}, "ground_state": {"method": "r²SCAN", "program": "our DFT code", "energy_above_hull_meV_per_atom": 61, "magnetic_order": "none"}, "notes_on_the_results": {"notes": ["Within 1.5 eV of the Fermi level the density of states, per eV and atom and averaged over about 0.1 eV, is highest (2.79) at the lower end of that range. Within 1.5 eV of the Fermi level it is lowest (0.28) at the upper end of that range."]}, "run_times": {"this_property": ["Our DFT code, r²SCAN single point with density of states (6 atoms, 10×10×10 k-mesh, 19×19×19 k-mesh for the density of states): 22 s on 16 vCPUs (AMD EPYC)."]}}